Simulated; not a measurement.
{"formula": "Re2O4Cl5", "space_group": "P-1", "property": "relaxed structure and formation energy", "method": {"name": "r²SCAN+rVV10", "program": "our DFT code", "known_error": "On crystals of molecules or chains in our tests, it missed measured formation enthalpies by 0.07 eV per atom and volumes by 3% on average. Its competing phases and elements may have used any of our builds. Put on one zero, their energies agreed within 0.13 meV per atom in nine of ten, but about one magnetic run in fifty ended in another state."}, "notes": ["The values with spin–orbit coupling rest on a further run, with no atom moved and the spins started along c. All the others leave it out. In our tests on six compounds, our DFT code and VASP differed by 0.01 eV per atom on average in the coupling's effect on the formation energy.", "The hull is built from a list of measured and predicted phases of these elements, in the same method. Most of those were relaxed by a learned potential and then loosely by DFT, which in a few left the potential's cell as it was.", "In our tests the cohesive energies of 22 transition metals missed by 0.4 eV per atom on average, and a compound carries its elements' errors in proportion.", "The cohesive energy is relative to free atoms, and not to free molecules.", "A label such as Re1 counts that element's sites, in the structure's order.", "The formation energy is relative to hcp Re, O₂ molecules and Cl₂ molecules.", "Another structure of this formula may hold other molecules, as an isomer does, and then isn't a form of the same compound.", "Its gap is called direct or indirect in the zone of the magnetic cell, which is twice as large as the crystal's primitive cell and folds its bands.", "r²SCAN+rVV10 can choose the wrong magnetic order, or give one to a crystal that really has none."], "caution": "Some of these results are doubtful; see the notes after them.", "values": {"formation_energy_eV_per_atom": -1.253, "energy_above_hull_meV_per_atom": 4, "cohesive_energy_eV_per_atom": 4.34, "band_gap_eV": 1.26, "gap_is_direct": false, "least_direct_gap_eV": 1.27, "density_g_per_cm3": 4.38, "volume_Å3_per_atom": 21.17, "magnetic_order": "antiferromagnetic", "kind_of_order_is_decided_in_this_method": true, "net_moment_μB_per_formula_unit": 0.0, "formation_energy_with_spin_orbit_eV_per_atom": -1.24, "band_gap_with_spin_orbit_eV": 1.19, "dimensions_of_bonding": 0, "is_polar": false, "nearest_neighbours_Å": {"Re–O": 1.66, "Re–Cl": 2.2}, "neighbours": {"Re1": "2 O at 1.66 and 2.41 Å and 4 Cl (2 at 2.28, 1 at 2.29 and 1 at 2.30 Å) [ReO₂Cl₄ octahedron, uneven bonds, angles 78 to 101°]", "Re2": "3 O (2 at 1.69 and 1 at 1.72 Å) and 1 Cl at 2.20 Å [ReO₃Cl tetrahedron]", "O1, O3 and O4": "1 Re at 1.66 to 1.69 Å", "O2": "2 Re at 1.72 and 2.41 Å (141° apart)", "Cl1, Cl2, Cl3, Cl4 and Cl5": "1 Re at 2.20 to 2.30 Å"}, "shortest_distances_of_other_pairs_Å": {"Re–Re": 3.91}, "lowest_mixture_of_other_formulas": [{"formula": "Re2O3Cl7", "space_group": "P2_1/c", "share_of_atoms": 0.727, "formation_energy_eV_per_atom": -1.128, "structure_is_from": "the Materials Project"}, {"formula": "ReO3Cl", "space_group": "P2_1/c", "share_of_atoms": 0.151, "formation_energy_eV_per_atom": -1.463, "structure_is_from": "the Materials Project"}, {"formula": "ReO3", "space_group": "Im-3", "share_of_atoms": 0.121, "formation_energy_eV_per_atom": -1.776, "structure_is_from": "the Materials Project"}], "energy_above_that_mixture_meV_per_atom": 4}, "measured": ["Measured on Re2Cl5O4 (P1): volume 22.82 Å³/atom (diffraction)."], "structure": {"cell": {"a": 5.409, "b": 8.745, "c": 10.932, "alpha": 67.88, "beta": 79.45, "gamma": 78.21}, "sites": [["Re", "2i", 0.1594, 0.1048, 0.1915], ["Re", "2i", 0.2954, 0.598, 0.645], ["O", "2i", 0.0329, 0.5622, 0.6036], ["O", "2i", 0.2086, 0.7525, 0.713], ["O", "2i", 0.4177, 0.0107, 0.1262], ["O", "2i", 0.5006, 0.6645, 0.5056], ["Cl", "2i", 0.0666, 0.1125, 0.7019], ["Cl", "2i", 0.0944, 0.8037, 0.9754], ["Cl", "2i", 0.2596, 0.3713, 0.1158], ["Cl", "2i", 0.2797, 0.067, 0.3918], ["Cl", "2i", 0.4705, 0.3664, 0.7886]], "relaxed_in": "r²SCAN+rVV10", "before_relaxation": {"source": "a calculated one from the Materials Project", "space_group": "P-1", "cell": {"a": 5.598, "b": 8.889, "c": 11.195, "alpha": 68.37, "beta": 81.01, "gamma": 79.55}, "sites": [["Re", "2i", 0.1459, 0.1047, 0.1914], ["Re", "2i", 0.2866, 0.5987, 0.6477], ["O", "2i", 0.0303, 0.561, 0.6056], ["O", "2i", 0.2057, 0.7505, 0.7147], ["O", "2i", 0.3872, 0.0092, 0.1267], ["O", "2i", 0.4828, 0.6656, 0.512], ["Cl", "2i", 0.0803, 0.1042, 0.7015], ["Cl", "2i", 0.1113, 0.8056, 0.9684], ["Cl", "2i", 0.2496, 0.3656, 0.1167], ["Cl", "2i", 0.2736, 0.0707, 0.3852], ["Cl", "2i", 0.4565, 0.3721, 0.7875]]}}, "notes_on_the_results": {"notes": ["DFT reaches this structure both by itself and after a learned potential has taken the relaxation's first steps. No distortion of lower symmetry was looked for, except any that an order of spins or orbitals brings, so the crystal may be unstable against one.", "Through its 2 O and 4 Cl, Re1 shares a corner with 1 Re (Re–O–Re 141°). Through its 3 O and 1 Cl, Re2 shares a corner with 1 Re (Re–O–Re 141°).", "The strongest bonds, judged by their lengths, form separate Re₂O₄Cl₅ groups, and the shortest contact between those is O–O at 2.80 Å.", "Another structure of this formula, one from the Materials Project in space group P1, lies 2 meV per atom above the crystal, which counts as a tie, and its volume is about 2% larger.", "Where a spin is spread over several atoms, as here, the gap in r²SCAN+rVV10 was typically about half of HSE06's in our tests."]}, "run_times": {"relaxation_and_ground_state": ["The learned potential PET-MAD, first guess at the structure, which DFT may not use (22 atoms): 30 s on 4 vCPUs (AMD EPYC).", "Our DFT code, r²SCAN+rVV10 single point, 22 runs (spin-polarised): from 8 s (22 atoms, 24 k-points, light settings) to 32 s (44 atoms, 12 k-points, light settings) on 16 vCPUs (Intel Xeon), summing to 7.8 min.", "Our DFT code, r²SCAN+rVV10 single point (22 atoms, 16 k-points, light settings): 12 s on 4 vCPUs (Intel Xeon).", "Our DFT code, r²SCAN+rVV10 relaxation, 6 runs (spin-polarised): from 25 s (22 atoms, 24 k-points, 2 steps) to 1.9 min (44 atoms, 48 k-points, 4 steps) on 16 vCPUs (Intel Xeon), summing to 5.5 min.", "Our DFT code, r²SCAN+rVV10 single point with band energies, 3 runs (44 atoms, spin-polarised): from 16 s (8 k-points, bands at 12 k-points) to 2.5 min (48 k-points, bands at 62 k-points) on 16 vCPUs, summing to 4.6 min.", "Our DFT code, r²SCAN+rVV10+SOC single point with band energies (44 atoms, 8 k-points, bands at 12 k-points): 86 s on 16 vCPUs (Intel Xeon).", "Together these used 5.2 vCPU-hours."]}}